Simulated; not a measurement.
{"formula": "Al7C3N3", "space_group": "P6_3mc", "property": "a calculation that gave no result", "of": {"calculation": "the Boltzmann equation for a metal", "settings": {"spin-orbit": false, "functional": "r2SCAN"}}, "method": {"name": "An attempt at harmonic phonons and their coupling to the electrons by linear response in r²SCAN, without spin–orbit coupling, and then at the Boltzmann equation", "program": "dft"}, "structure": {"cell": {"a": 3.232, "c": 31.858}, "sites": [["Al", "2a", 0, 0, 0], ["Al", "2a", 0, 0, 0.1302], ["Al", "2a", 0, 0, 0.2807], ["Al", "2b", "1/3", "2/3", 0.0726], ["Al", "2b", "1/3", "2/3", 0.2019], ["Al", "2b", "1/3", "2/3", 0.3589], ["Al", "2b", "1/3", "2/3", 0.9206], ["C", "2a", 0, 0, 0.0601], ["C", "2a", 0, 0, 0.3888], ["C", "2b", "1/3", "2/3", 0.1409], ["N", "2a", 0, 0, 0.2231], ["N", "2b", "1/3", "2/3", 0.3012], ["N", "2b", "1/3", "2/3", 0.9773]], "relaxed_in": "r²SCAN", "starting_structure": "a measured one from the Crystallography Open Database"}, "ground_state": {"method": "r²SCAN", "program": "dft", "energy_above_hull_meV_per_atom": 110, "magnetic_order": "none"}, "notes_on_the_results": {"notes": ["No value is given. The calculation needed more memory than a run is given here."]}, "run_times": {"this_calculation": ["r²SCAN single point, 2 runs (26 atoms): 10 s (49 k-points) and 55 s (450 k-points) on 4 vCPUs (Intel Xeon Platinum 8488C).", "r²SCAN relaxation (26 atoms, 288 k-points, 5 steps): 4 s on one H100 GPU.", "r²SCAN DFPT electron–phonon coupling with its ground state, Boltzmann resistivity and Eliashberg equations, out of memory (26 atoms, 432 k-points, 16-point q-mesh): 5.1 h on 60 vCPUs (Intel Xeon).", "Together these used 308 vCPU-hours and 4 s of an H100."]}}